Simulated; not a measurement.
{"formula": "WMo", "space_group": "P4/nmm", "property": "surface energy and work function", "of": {"face": "(1 0 1)", "terminations": ["2 Mo, with WMo at 0.91 Å beneath it as cut", "WMo, with 2 W at 0.91 Å beneath it as cut"]}, "method": {"name": "r²SCAN on a slab", "program": "dft", "known_error": "In our r²SCAN tests, work functions were 0.2 eV too low on average and up to 0.7 (37 faces of 16 crystals), and five elements' mean surface energies within 21% of measurement; compounds' are untested."}, "notes": ["The surface stress is rough: in our test on one face of a metal, it went from 0.8 to 1.9 N/m with the mesh and the thickness.", "The slab's two sides differ, so its energy and stress are their means, and any pair of numbers is in the order of the terminations.", "The slab is bare and stoichiometric. A learned potential (PET-OMat) chose its cut and starting positions, from which r²SCAN relaxed it, with its middle held. A reconstruction may have been missed, and no other thickness was tried.", "The values leave out spin–orbit coupling."], "values": {"mean_surface_energy_J_per_m2": 3.45, "work_function_eV": [3.98, 4.1], "mean_tensile_surface_stress_averaged_over_directions_N_per_m": 1.6, "outer_atoms_move_out_from_slab_middle_A": [{"Mo": -0.28}, {"Mo": -0.27, "W": -0.31}]}, "structure": {"origin_choice": 2, "cell": {"a": 4.469, "c": 6.321}, "sites": [["W", "2a", 0.75, 0.25, 0], ["W", "2c", 0.25, 0.25, 0.2512], ["Mo", "2b", 0.75, 0.25, 0.5], ["Mo", "2c", 0.25, 0.25, 0.7499]], "relaxed_in": "r²SCAN", "starting_structure": "a calculated one from the Alexandria database", "slab": {"atoms": 24, "thickness_A": 10.9, "surface_cell": {"a": 4.47, "b": 7.74, "gamma": 90.0}}}, "ground_state": {"method": "r²SCAN", "program": "dft", "energy_above_hull_meV_per_atom": 7, "magnetic_order": "none"}, "notes_on_the_results": {"notes": ["The cut breaks 40.5 W–Mo (2.73 to 3.17 Å), 17.3 Mo–Mo (2.74 to 3.16 Å) and 11.6 W–W (2.74 to 3.16 Å) bonds per nm², for the two new faces together.", "Another cut of this face gives 3.49 J/m².", "The remaining notes are on the crystal's structure and ground state.", "The crystal lies 7 meV per atom above another structure of this formula, one from OQMD in space group Pm-3m."]}, "run_times": {"this_property": ["The learned potential PET-OMat, first guess at the structure, which DFT may not use (8 atoms): 8 s on 4 vCPUs (AMD EPYC).", "The learned potential PET-OMat, screening and relaxations of candidate slabs, 4 runs (at most 112 atoms): from 25 s (1 face) to 2.0 min (13 faces) on 16 vCPUs (AMD EPYC), summing to 3.4 min.", "r²SCAN relaxation in a fixed cell, 5 runs (cell with vacuum): from 14 s (16 atoms, 81 k-points, 6 steps) to 35 s (24 atoms, 45 k-points, 6 steps) on 16 vCPUs (AMD EPYC), summing to 2.1 min.", "r²SCAN single point, 4 runs (cell with vacuum): from 14 s (16 atoms, 169 k-points) to 34 s (24 atoms, 91 k-points) on 16 vCPUs (AMD EPYC), summing to 1.8 min.", "r²SCAN single point, 4 runs: from 25 s (8 atoms, 1,859 k-points) to 67 s (8 atoms, 1,638 k-points) on 4 vCPUs (Intel Xeon), summing to 3.3 min.", "Together these used 2.2 vCPU-hours.", "These runs were for 5 cuts of its faces together."]}}